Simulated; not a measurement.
{"formula": "Ga4GeSb2Te", "space_group": "I-42m", "property": "point defect", "of": {"defect": "O on Sb's site"}, "method": {"name": "r²SCAN+rVV10 supercell at one k-point, searched from several starting structures in PBEsol, corrected for its size, and set against HSE06's band edges", "program": "VASP 6.6.1, with our DFT code for the band edges and the permittivity, and pydefect 0.10.1 for the correction", "known_error": "Twenty donors' levels were 0.15 eV from measured ones on average, but the seven deeper than 0.1 eV were 0.4 off and the worst 1.4; formation energies were 0.5 eV off for Schottky and Frenkel pairs, nearly all in halides, and a like calculation of neutral oxygen vacancies was 0.8 eV off."}, "notes": ["Charges from +1 to −3 were calculated, in a supercell of 48 atoms whose images lie 11.3 Å apart. There, at one mean-value k-point, away from Γ, VASP relaxed 22 defect structures with PBEsol, and then, with r²SCAN+rVV10, the best at each charge that the defect held. A relaxation stops, often at its first step in the second functional, once it is predicted to gain under 4 meV more in the first or 8 meV in the second, and that gain is counted. One that runs out of steps may have up to 50 meV left. The size correction (after Kumagai and Oba) uses a static permittivity of 16.1 to 16.5 by axis.", "O₂ is taken as no richer than at 1000 K and 1 bar, and all else is at 0 K.", "The remaining notes are on the crystal's structure and ground state.", "The ground state's two gaps alone don't show whether spin–orbit coupling has inverted the bands.", "Without spin–orbit coupling, a narrow gap in r²SCAN+rVV10 of a compound of Sb, Te, Hg or Tl can be too wide as well as too narrow.", "With spin–orbit coupling a gap in r²SCAN+rVV10 is usually too narrow, unless the bands are inverted, so it needn't be nearer the real one than the gap without."], "caution": "Some of these results are doubtful; see the notes after them.", "structure": {"cell": {"a": 6.022, "c": 12.047}, "sites": [["Ga", "8i", 0.228, 0.228, 0.1223], ["Ge", "2a", 0, 0, 0], ["Sb", "4d", 0, 0.5, 0.25], ["Te", "2b", 0, 0, 0.5]], "relaxed_in": "r²SCAN+rVV10", "starting_structure": "a calculated one, made by putting other elements into a structure from the Materials Project or the Crystallography Open Database and relaxing it with the learned potential PET-OMat"}, "values": {"host_band_gap_eV": 0.91, "stable_charges": [1, -1], "transition_levels": [{"charges": "+1/-1", "above_valence_band_eV": 0.3, "below_conduction_band_eV": 0.61}], "formation_energy_with_fermi_level_at_valence_band_top_eV": {"+1": 2.17, "-1": 2.76, "-2": 4.19, "-3": 5.04}, "formation_energy_with_fermi_level_in_mid_gap_eV": 2.3, "growth_for_these_energies": {"favours_the_defect": "most", "chemical_potentials_from_elements_at_0_K_eV": {"O": -3.59, "Sb": -0.41}, "in_equilibrium_with": ["the phases into which the crystal would decompose, in its place", "solid GaSb from the Materials Project", "solid GaO from our own calculations"]}}, "ground_state": {"method": "r²SCAN+rVV10", "program": "our DFT code", "energy_above_hull_meV_per_atom": 5, "magnetic_order": "none"}, "notes_on_the_results": {"notes": ["Aligned by the mean electrostatic potential, HSE06's valence-band top lies 0.13 eV below r²SCAN+rVV10's, and its conduction-band bottom 0.23 eV above r²SCAN+rVV10's, whose gap is 0.55 eV with the supercell's settings. These values leave out spin–orbit coupling, which narrows the ground state's gap by 0.19 eV. Unless it is said below, a deep level stays put while those edges move, so its depth changes by that edge's shift.", "The level (+1/−1) takes more than one electron at once (negative U), and there the charge 0 lies 0.28 eV higher by a hydrogen-like estimate.", "At a charge of +1, it has 3 Ga at 2.01 Å, where Sb had 4 Ga at 2.63 Å (of which 1 Ga is now 3.72 Å away), and lies 0.6 Å off the site. At a charge of −1, it has 3 Ga at 1.96 to 2.04 Å, where Sb had 4 Ga at 2.63 Å (of which 1 Ga is now 3.23 Å away), and lies 0.8 Å off the site, and one Ga atom has moved 1.5 Å towards the defect's site.", "At a charge of −3 it or the atoms near it can rearrange, but the best such structure that was found misses being stable by 0.46 eV where it comes nearest: it has 3 Ga at 1.89 to 2.14 Å, where Sb had 4 Ga at 2.63 Å (of which 1 Ga is now 3.10 Å away), and lies 1.1 Å off the site, and one Ga atom has moved 1.3 Å towards the defect's site.", "These energies put the crystal 5 meV per atom above its competing phases of other formulas, which is within the functional's error, so it is taken as level with them, which narrows the chemical potentials' range or fixes them.", "At a charge of −2, where it isn't stable, the last carriers may be the band's own, which only so small a cell holds near the defect. Only the nearest neighbours are listed, so longer bonds may be left out."]}, "run_times": {"this_property": ["Our DFT code, r²SCAN single point, 2 runs (8 atoms): 8 s (75 k-points) and 9 s (200 k-points) on 4 vCPUs (Intel Xeon).", "Our DFT code, r²SCAN single point with band energies, 3 runs (8 atoms, 5×5×5 k-mesh): from 9 s (bands at 4 k-points) to 20 s (bands at 70 k-points) on 4 vCPUs (Intel Xeon), summing to 39 s.", "Our DFT code, HSE06 single point with band energies (8 atoms, 75 k-points, bands at 1 k-point): 53 s on 16 vCPUs (AMD EPYC).", "Our DFT code, r²SCAN DFPT Γ-point phonons, permittivity and Born charges with their ground state (8 atoms, 200 k-points, further k-points of its own for the field's response): 2.4 min on 16 vCPUs (Intel Xeon).", "pydefect, finite-size charge corrections, 22 runs: 2 to 3 s each on 4 vCPUs (AMD EPYC), summing to 49 s.", "Its runs, timed or not, include those on the perfect crystal, and any on an element, but not those behind its hull of competing phases."]}}